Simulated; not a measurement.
{"what": "Modifying a surface, as before an etch: added HCl, on bare MgO(100)", "coverage": "12 HCl molecules in the cell, which is 8.5 per nm², or 3/4 for each (1×1) cell of the unreconstructed face", "series": "The coverage changes, through 1, 4, 8, 12 and 16 in the cell.", "method": "Plane-wave PAW DFT in our DFT code, with a smooth cutoff centred on 570 eV, a Γ-centred 2×2 mesh, a dipole correction, and Gaussian smearing of 0.02 eV, extrapolated to zero. Slabs and gases were relaxed in r²SCAN+rVV10. RPBE, rev-vdW-DF2 and HSE06 are single points on the r²SCAN+rVV10 structures and lattice, and of those only rev-vdW-DF2 has dispersion. The cell keeps the untreated lattice, so a modified layer can be strained. Energies have no zero-point, thermal or spin–orbit terms, and none is a barrier. Each slab's energy had a search for lower electronic states, spin-polarised ones included (a lighter one in HSE06). Each gas is the lowest of a few shapes, in each functional's own lowest spin, which needn't be the measured ground state.", "starting_surface": "Mg₄₈O₄₈, over 140.8 Å². The slab was cut from the bulk crystal, with 3 planes, of which the lowest is held. Its back is bare and relaxed.", "search": "Basin hopping with short anneals, on the learned potentials PET-MAD-XS and PET-MAD-S (1.6), which have no spin, tried 23,386 structures, with the added atoms on the surface, in its bonds and beneath it. From the lowest, 200 more were tried on another learned potential. The lowest structures at a lower coverage (repeated at other sites), at a neighbouring coverage (after a further search) and with other added elements were also tried here, first on a learned potential. The structure shown was missed by this coverage's own search, and made from the lowest with another element in the added one's place. The surface's own atoms could move, but none was added or lost. A structure didn't count if a molecule had come off (but for a hydride that hydrogen bonds hold), if two like added atoms had bonded, if one lay among the held atoms, or if it stood over 6 Å above the starting top. DFT calculated 23 of them and relaxed 17, with PET-MAD-S choosing the optimiser's steps. The lowest in this cell needn't be the real surface's form, nor one that it can reach.", "known_errors": "This surface's values haven't been checked against measurements. On elemental metals, r²SCAN+rVV10 overbound 14 measured adatoms by a mean 12% of their bonds (0.41 eV), and RPBE erred by 5%. Against nine measured enthalpies of reactions among main-group gases, the bare electronic energies were off by a mean 2% (0.16 eV) in r²SCAN+rVV10, 8% in RPBE, 5% in rev-vdW-DF2 and 2% in HSE06. Against four of tungsten's fluorides, which also lack spin–orbit coupling, r²SCAN+rVV10 overbound by a mean 7% (0.9 eV). Removal energies haven't been checked against measurements, and aren't etch rates. They can jump by several eV between coverages, with how well the hole heals. Of about 1,600 whose remaining atoms another calculation also reached, a fifth were over 10% lower with the rest in its lowest known form. RPBE's removal energies can be far below the others'. In one test each on Si, TiN and HfO₂, relaxing the slabs in RPBE at its own volume raised them by 1, 5 and 19% (up to 0.65 eV), which closed under a fifth of that difference. A second search, twice as hard and from another seed, ended over 0.05 eV a cell above or below the first in 3 of 78 plain overlayers, and in 33 of 76 rebuilt layers. Those 33 differed by a median 3% of the mean reaction energy (0.04 eV), and four by over 10%. On the same structures and one k-point, VASP differed from our DFT code by a mean 0.7% in both 173 reaction energies (0.01 eV) and 100 removal energies (0.03 eV). Lower structures can still have been missed. A rebuilt layer's shift of levels depends on the structure that its search ended in, which all the methods share. In 76 such layers a second search moved it by a mean 22% (0.24 eV) in r²SCAN+rVV10, and by up to 2 eV, with a change of sign. It moved 78 plain overlayers' shifts by a mean 4%, and seven of those by 0.05 to 0.5 eV.", "lowest_structure_in_r²SCAN+rVV10": "Back bonds broken in the cell: 20. Added atoms that lie beneath a neighbour, other than H on N, O or a halogen: 8. Atoms other than H, N, O, S and halogens that lie over 1.2 Å from the starting places that they best match: 4 Mg (up to 6.3 Å; 4 lifted by over 1.5 Å, and at most 4.0). Still whole: 0 of the 12 HCl.", "reaction_energies_eV (negative is downhill)": [{"reaction": "HCl(g) → HCl(surface, split or whole)", "mean_from_the_starting_surface": {"r²SCAN+rVV10": -1.33, "RPBE": -0.88, "rev-vdW-DF2": -1.17, "HSE06": -1.16}, "methods_on_its_sign": "they agree", "mean_from_8_to_12_in_the_cell": {"r²SCAN+rVV10": -1.21, "RPBE": -1.16, "rev-vdW-DF2": -1.16, "HSE06": -1.17}}], "taking_off_an_atom": {"about": "The energy to take one atom of the surface into the gas, alone or with ligands from within 5 Å. PET-MAD-S ranked up to 12 unlike atoms that have enough within that reach, mostly with only their own and the nearest others, and DFT relaxed what the easiest of those left behind. That had no further search, so each value is an upper bound on its reaction's energy in this cell. A lone atom was taken from a modified site. Bonds and moves are net changes, since a like atom can drop into the hole. Only these products were tried.", "from_this_surface": [{"leaves_as": "MgCl₂(g)", "its_unpaired_electrons_in_r²SCAN+rVV10": 0, "energy_eV": {"r²SCAN+rVV10": 3.16, "RPBE": 2.68, "rev-vdW-DF2": 2.95, "HSE06": 2.83}, "methods_on_the_sign": "they agree", "bonds_cut": {"Mg–Cl": 4}, "net_bonds_gained_by_the_rest": {"Mg–Cl": 2}, "its_ligands": "It had 2 of its 2 ligands already.", "atoms_tried": 12, "largest_move_of_the_rest_Å": 2.37}, {"leaves_as": "H₂O(g)", "its_unpaired_electrons_in_r²SCAN+rVV10": 0, "energy_eV": {"r²SCAN+rVV10": 2.85, "RPBE": 2.06, "rev-vdW-DF2": 2.59, "HSE06": 2.53}, "methods_on_the_sign": "they agree", "bonds_cut": {"Mg–O": 4, "O–H": 1}, "net_bonds_gained_by_the_rest": {"Mg–Cl": 3}, "its_ligands": "It had 1 of its 2 ligands, and took 1 from other atoms.", "atoms_tried": 12, "largest_move_of_the_rest_Å": 1.94, "with_the_rest_in_its_lowest_known_form": {"about": "Another calculation reached a lower structure of the remaining atoms, by taking H₂O off the surface with added HCl (12 in the cell), in another structure of that surface. Getting there from this one may take several hops, which weren't calculated.", "energy_eV": {"r²SCAN+rVV10": 2.37, "RPBE": 2.84, "rev-vdW-DF2": 2.4, "HSE06": 2.57}}}]}, "the_modified_layer": {"about": "All in r²SCAN+rVV10, as means over each group. For the surface's own atoms, two numbers are the values before and after the modification. Bonds are judged by distance. A back bond joins two of the starting surface's atoms, other than H and terminal groups, and counts as broken once it's 25% longer or another atom has gone into it. ICOHP (more negative for a stronger covalent bond, and not a bond energy) and the bond order ICOBI come from our DFT code's own, still provisional projection, and compare only between bonds of the same elements. Bader's charges are left out where their basins are in doubt. Löwdin's depend on the projection, and show only trends. An H on an anion can lie near enough to Mg to count as bonded to it, here and in the removals, which is only a contact.", "added_atoms": [{"atoms": "6 Cl, bonded to 2 Mg, with at least one of those over 0.6 Å above it", "height_over_those_Å": 0.6, "Bader_charge_e": -0.86, "Löwdin_charge_e": -0.7, "Cl–Mg": {"length_Å": 2.436, "range_Å": [2.33, 2.56], "ICOHP_eV": -1.38, "ICOBI": 0.17}}, {"atoms": "4 Cl, bonded to 2 Mg", "height_over_those_Å": 1.14, "Bader_charge_e": -0.87, "Löwdin_charge_e": -0.71, "Cl–Mg": {"length_Å": 2.391, "ICOHP_eV": -1.48, "ICOBI": 0.2}}, {"atoms": "2 Cl, bonded to 1 Mg, with at least one of those over 0.6 Å above it", "height_over_those_Å": -1.49, "Bader_charge_e": -0.81, "Löwdin_charge_e": -0.62, "Cl–Mg": {"length_Å": 2.388, "ICOHP_eV": -1.43, "ICOBI": 0.19}}, {"atoms": "12 H, bonded to 1 O", "height_over_those_Å": 0.69, "Bader_charge_e": 0.58, "Löwdin_charge_e": 0.36, "H–O": {"length_Å": 0.97, "ICOHP_eV": -9.57, "ICOBI": 0.77}}], "lowest_and_highest_added_atom_over_the_starting_top_Å": [-0.07, 5.08], "mean_distance_to_the_nearest_like_added_atom_Å": {"H": 2.32, "Cl": 3.76}, "the_surface's_atoms": [{"atoms": "6 Mg, bonded to 1 Cl of the added atoms", "rise_Å": 0.13, "Bader_charge_e": [1.74, 1.75], "change_of_Löwdin_charge_e": 0.0, "back_bonds_an_atom": {"before": 5.0, "kept": 5.0}, "kept_back_bonds": {"to": "O", "length_Å": [2.095, 2.092], "ICOHP_eV": [-1.37, -1.31], "ICOBI": [0.161, 0.134]}}, {"atoms": "4 lifted Mg, bonded to 4 Cl of the added atoms", "rise_Å": 3.95, "Bader_charge_e": [1.74, 1.73], "change_of_Löwdin_charge_e": -0.03, "back_bonds_an_atom": {"before": 5.0, "kept": 0.0, "broken": 5.0}}, {"atoms": "12 O, bonded to 1 H of the added atoms", "rise_Å": 0.04, "Bader_charge_e": [-1.74, -1.5], "change_of_Löwdin_charge_e": 0.32, "back_bonds_an_atom": {"before": 5.0, "kept": 3.7, "broken": 1.3}, "kept_back_bonds": {"to": "Mg", "length_Å": [2.104, 2.103], "ICOHP_eV": [-1.46, -1.23], "ICOBI": [0.171, 0.125]}}], "broken_back_bonds_in_the_cell": 20}, "levels_eV": {"about": "The edges are the highest filled and lowest empty levels on the mesh, from the vacuum over the top face. The whole slab's are often states of its untreated back, so the upper half's take only levels with a third or more of their weight above about the starting slab's middle, and can jump by 1 eV or more as a level crosses that share. They are a thin slab's, which may be surface states, and aren't the bulk's ionisation energy or electron affinity.", "edges": {"r²SCAN+rVV10": {"before": {"whole_slab": [-5.46, -1.36], "upper_half": [-5.46, -1.36]}, "after": {"whole_slab": [-7.33, -3.09], "upper_half": [-7.59, -2.42]}}, "HSE06": {"before": {"whole_slab": [-6.11, -1.23], "upper_half": [-6.11, -1.23]}, "after": {"whole_slab": [-8.14, -3.09], "upper_half": [-8.39, -2.28]}}}, "rise_of_the_vacuum_level_over_the_held_atoms'_potential": {"r²SCAN+rVV10": 1.86, "RPBE": 1.91, "rev-vdW-DF2": 1.75, "HSE06": 2.0}}, "other_structures": {"some_with_other_sites_or_bonds (which needn't be the next lowest)": [{"r²SCAN+rVV10_energy_above_this_one_eV_a_cell": 0.13, "added_atoms": "12 H bonded to 1 O; 7 Cl bonded to 2 Mg, with at least one of those over 0.6 Å above it; 4 Cl bonded to 2 Mg; 1 Cl bonded to 1 Mg, with at least one of those over 0.6 Å above it. Broken bonds of the surface's own: 20."}, {"r²SCAN+rVV10_energy_above_this_one_eV_a_cell": 0.32, "added_atoms": "12 H bonded to 1 O; 8 Cl bonded to 2 Mg, with at least one of those over 0.6 Å above it; 4 Cl bonded to 2 Mg. Broken bonds of the surface's own: 20."}, {"r²SCAN+rVV10_energy_above_this_one_eV_a_cell": 4.9, "added_atoms": "6 Cl bonded to 1 H and 1 Mg; 6 Cl bonded to 1 Mg; 6 H bonded to 1 O; 4 H bonded to 1 Cl; 1 H bonded to 1 Mg and 1 O; 1 H bonded to 2 Cl. Broken bonds of the surface's own: 0."}]}, "structure": {"about": "Relaxed in r²SCAN+rVV10, in Cartesian Å, and without its 32 deepest atoms.", "cell": [[11.866, 0.0, 0.0], [0.0, 11.866, 0.0], [0.0, 0.0, 24.0]], "added": ["Cl 2.99 0.01 11.32", "Cl 11.83 8.85 11.31", "Cl 5.91 2.98 11.28", "Cl 8.86 5.93 11.28", "Cl 5.99 5.86 8.89", "Cl 2.87 8.97 8.87", "Cl 5.92 0.11 8.86", "Cl 11.73 5.92 8.84", "Cl 0.22 11.63 8.83", "Cl 8.80 3.04 8.81", "Cl 3.17 2.77 8.65", "Cl 9.08 8.67 8.65", "H 1.37 10.47 7.28", "H 7.52 1.34 7.28", "H 10.60 4.22 7.19", "H 7.79 7.86 7.01", "H 3.98 4.06 7.01", "H 10.01 10.19 7.00", "H 1.63 1.86 6.98", "H 9.98 7.84 6.95", "H 4.00 1.87 6.95", "H 7.92 10.24 6.89", "H 1.58 3.91 6.87", "H 9.46 0.71 6.17"], "others": ["Mg 1.55 10.30 10.25", "Mg 4.49 1.46 10.14", "Mg 10.39 7.35 10.14", "Mg 7.40 4.44 10.09", "Mg 5.91 5.93 6.40", "O 7.28 1.56 6.36", "Mg 5.88 11.79 6.34", "Mg 0.06 5.97 6.33", "Mg 3.01 8.83 6.33", "Mg 11.71 0.15 6.33", "O 10.28 4.53 6.33", "O 1.53 10.31 6.33", "O 7.36 7.36 6.29", "O 4.48 4.49 6.29", "Mg 8.86 2.99 6.28", "O 10.63 10.32 6.27", "O 7.19 10.30 6.27", "O 1.52 1.22 6.27", "O 1.54 4.65 6.27", "O 4.49 1.43 6.23", "O 10.41 7.34 6.23", "O 10.15 1.39 6.21", "O 4.45 7.39 6.20", "Mg 5.80 8.88 6.19", "Mg 2.97 6.05 6.18", "O 4.41 10.36 6.17", "O 7.38 4.46 6.17", "O 1.49 7.44 6.17", "Mg 8.80 5.89 6.16", "Mg 5.94 3.05 6.16", "Mg 3.03 11.78 6.13", "Mg 0.06 8.81 6.13", "O 11.86 11.85 4.21", "O 5.91 0.01 4.19", "O 11.83 5.93 4.19", "Mg 1.46 4.36 4.18", "Mg 7.48 10.37 4.18", "Mg 1.45 1.56 4.18", "Mg 10.29 10.38 4.17", "O 8.87 2.97 4.17", "O 5.92 5.93 4.17", "O 8.89 5.93 4.16", "O 5.91 2.95 4.15", "O 5.92 8.88 4.14", "O 2.96 5.92 4.13", "O 2.94 11.85 4.13", "O 11.86 8.90 4.13", "O 2.94 8.91 4.13", "Mg 10.37 1.48 4.12", "Mg 10.43 4.39 4.12", "Mg 4.45 7.40 4.11", "Mg 7.39 4.46 4.11", "Mg 7.44 1.41 4.11", "Mg 7.43 7.47 4.10", "Mg 4.45 10.37 4.10", "Mg 4.37 4.41 4.10", "Mg 1.47 7.39 4.10", "Mg 4.39 1.52 4.10", "Mg 10.32 7.45 4.10", "O 8.88 11.86 4.07", "O 11.84 2.95 4.06", "Mg 1.45 10.39 4.05", "O 8.89 8.89 4.05", "O 2.95 2.96 4.05"]}, "run_times": ["r²SCAN+rVV10 relaxation of the starting surface in our DFT code, with other functionals' single points (96 atoms): 592 s on 16 vCPUs (AMD EPYC).", "r²SCAN+rVV10 relaxations of a gas in our DFT code, with other functionals' single points, 3 runs (2 to 3 atoms): 291 to 998 s each on 8 vCPUs (AMD EPYC, Intel Xeon).", "relaxations with the treatment undone, on the learned potential PET-MAD-S (1.6): 15 s on 16 vCPUs (Intel Xeon 6975P-C).", "HSE06 single points in our DFT code, from r²SCAN+rVV10's states (96 atoms): 1,001 s on 32 vCPUs (AMD EPYC 9755).", "basin hopping on the learned potentials PET-MAD-XS and PET-MAD-S (1.6), 3 runs (120 atoms): 2,680 to 5,128 s each on 16 vCPUs (AMD EPYC, Intel Xeon).", "random changes to structures, with no calculation: 6 s on 4 vCPUs (Intel Xeon).", "relaxations with a learned potential, and not DFT, 5 runs (120 atoms): 2 to 29 s each on one shared H100.", "r²SCAN+rVV10 relaxations of a coverage's candidates in our DFT code, with other functionals' single points, 3 runs (120 atoms): 706 to 3,697 s each on 16 vCPUs (AMD EPYC 9755, Intel Xeon 6975P-C).", "r²SCAN+rVV10 relaxations of the surfaces that products leave behind, in our DFT code, with other functionals' single points (117 atoms): 2,500 s on 16 vCPUs (Intel Xeon 6975P-C).", "HSE06 single points in our DFT code, from r²SCAN+rVV10's states (120 atoms): 97 s on one H100."]}